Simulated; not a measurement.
{"formula": "VNi9Al2", "space_group": "P4/mmm", "property": "orbital make-up of the electronic states", "method": {"name": "r²SCAN, with Löwdin's projections of the states", "program": "our DFT code", "known_error": "In our tests on 61 crystals, our DFT code and VASP agreed within 0.05 eV on a centre and 1 point on a share nine times in ten, but another choice of orbitals often changes a share by 10 to 60% of itself, and typically moves a centre by 0.1 eV, or by 0.3 for an early metal's d and 0.7 for a metal's p."}, "notes": ["Our DFT code projects the states on free atoms' orbitals, made orthogonal by Löwdin's method, and our own script averages over energy, so counts and shares are approximate.", "A shell's centre is the mean energy of the middle 80% of its filled states, over all its element's atoms, and its marks are the means around their 10% and 90% points. Its count includes its share of the bonds, so a formally empty shell has one too.", "Energies are from the Fermi level, and states are counted down to −12 eV, or −17 for V 3d and Al 3p. A shell may have gaps between its marks, so its centre is a mean and needn't be a level. Weight in a distant band can pull a mark far out, and the centre too.", "Densities of states are of both spins, and are converged to about 5%, except beside narrow peaks and in dips. Those at the Fermi level are averaged over about 0.1 eV, so beside a steep edge they take in its tail.", "The rest of the states lies in shells that aren't named, such as most elements' outer s, or in no orbital, as between the atoms. Most metals' empty p shells aren't projected on, so their neighbours' counts and shares take in part of that weight."], "caution": "The crystal's structure or ground state is in some doubt; see the notes after the results.", "structure": {"cell": {"a": 3.526, "c": 10.514}, "sites": [["V", "1a", 0, 0, 0], ["Ni", "1c", 0.5, 0.5, 0], ["Ni", "2e", 0, 0.5, 0.5], ["Ni", "2h", 0.5, 0.5, 0.3324], ["Ni", "4i", 0, 0.5, 0.1631], ["Al", "2g", 0, 0, 0.3349]], "relaxed_in": "r²SCAN", "starting_structure": "a calculated one from the Materials Project"}, "values": {"filled_shells": {"V 3d": {"electrons_per_atom": 3.9, "centre_eV": -2.87, "lower_mark_eV": -4.8, "upper_mark_eV": -0.9}, "Ni 3d": {"electrons_per_atom": 8.9, "centre_eV": -2.13, "lower_mark_eV": -4.0, "upper_mark_eV": -0.7}, "Al 3p": {"electrons_per_atom": 2.4, "centre_eV": -4.36, "lower_mark_eV": -7.4, "upper_mark_eV": -1.8}}, "states_at_the_fermi_level_per_eV_per_atom": 0.5, "mean_states_per_eV_per_atom_in_ranges_from_the_fermi_level": {"−1.5 to 0 eV": 1.72, "−0.3 to 0 eV": 0.68, "0 to 0.3 eV": 0.33, "0 to 1.5 eV": 0.69}, "shares_at_the_fermi_level_percent": {"Ni 3d": 90, "V 3d": 4, "Al 3p": 3, "the rest": 4}, "states_at_the_fermi_level_per_eV_per_atom_of_its_element": {"V 3d": 0.21, "Ni 3d": 0.6, "Al 3p": 0.081}}, "ground_state": {"method": "r²SCAN", "program": "our DFT code", "energy_above_hull_meV_per_atom": 0, "magnetic_order": "ferrimagnetic", "kind_of_order_is_decided_in_this_method": false}, "notes_on_the_results": {"notes": ["Within 1.5 eV of the Fermi level the density of states, per eV and atom and averaged over about 0.1 eV, is highest (2.76) at −1.25 eV. Within 1.5 eV of the Fermi level it is lowest (0.30) at +0.20 eV.", "The remaining notes are on the crystal's structure and ground state.", "The magnetic order is undecided, since the lowest states are too close to rank with confidence. DFT often gives a metal weak moments that the real one lacks, so this one's may not be real."]}, "run_times": {"this_property": ["Our DFT code, r²SCAN single point with density of states (12 atoms, 400 k-points, 2,527-point k-mesh for the density of states, spin-polarised): 53 s on 16 vCPUs (AMD EPYC)."]}}